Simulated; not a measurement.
{"formula": "Mg2FeTeO6", "space_group": "P1", "property": "refractive index and optical absorption", "method": {"name": "r²SCAN+U by independent particles, moved to HSE06's gap, without excitons, local fields, phonons or spin–orbit coupling", "program": "dft", "known_error": "We have no test on magnets, and in our tests on 54 other crystals with direct gaps over 1.2 eV, it missed the refractive index measured below the gap by 3% on average."}, "notes": ["Those differ slightly, which adds to the error of any difference between the runs, and can by itself fail a check.", "In a magnet one shift for all transitions is crude, and those within an ion's own shell, which colour many such crystals, are missing. If p, d or f levels of Te form a band edge, spin–orbit coupling mixes them, which can brighten a weak or forbidden transition, though not one that parity forbids, and can shrink the spread between polarisations.", "The onsets share the error of HSE06's gap. In our tests on 44 magnetic insulators of 3d metals, HSE06 missed the measured gap, mostly an edge of absorption, by 0.7 eV on average, and was usually too wide.", "The remaining notes are on the crystal's structure and ground state.", "In our tests on oxides, the gap in r²SCAN with a U missed measured ones by 0.5 eV on average, and was about as often too wide as too narrow.", "r²SCAN+U can choose the wrong magnetic order, or give one to a crystal that really has none."], "caution": "Some of these results are doubtful; see the notes after them.", "values": {"refractive_index_at_long_wavelengths": 1.91, "electronic_permittivity": 3.65, "refractive_index_at_589_nm": 1.97, "refractive_index_at_589_nm_by_polarisation": {"at 44° from a": 1.94, "at 46° from b": 1.97, "at 48° from c": 2.01}, "birefringence_at_long_wavelengths": 0.027, "birefringence_at_589_nm": 0.065, "abbe_number": null, "onset_of_direct_absorption_at_1_per_μm_eV": 2.96, "onset_above_band_gap_eV": 0.94, "onset_of_direct_absorption_at_10_per_μm_eV": 4.45, "direct_absorption_at_589_nm_per_μm": 0.13, "efficiency_of_an_ideal_solar_cell_0.5_μm_thick_by_direct_absorption_percent": 7.6}, "structure": {"cell": {"a": 5.156, "b": 5.18, "c": 5.507, "alpha": 117.1, "beta": 91.07, "gamma": 119.43}, "sites": [["Mg", "1a", 0, 0, 0], ["Mg", "1a", 0.4911, 0.9807, 0.4755], ["Fe", "1a", 0.2818, 0.5599, 0.8455], ["Te", "1a", 0.7951, 0.5859, 0.3857], ["O", "1a", 0.0569, 0.4746, 0.1795], ["O", "1a", 0.1736, 0.0466, 0.6515], ["O", "1a", 0.4223, 0.1193, 0.1815], ["O", "1a", 0.5995, 0.7678, 0.6544], ["O", "1a", 0.6901, 0.7505, 0.1725], ["O", "1a", 0.8855, 0.472, 0.6578]], "relaxed_in": "r²SCAN+U (U = 2.5 eV on Fe)", "starting_structure": "a calculated one from the Alexandria database"}, "ground_state": {"method": "r²SCAN+U", "program": "dft", "energy_above_hull_meV_per_atom": 61, "magnetic_order": "antiferromagnetic"}, "notes_on_the_results": {"notes": ["Every transition is moved up by 0.50 eV, which makes the least direct gap 2.03 eV, as in HSE06. That is also its band gap, to within 0.02 eV.", "The transition across r²SCAN+U's least direct gap is weak: its Kane energy 2|p|²/m is 0.06 eV, as a mean over polarisations. The first transition at that point whose mean Kane energy is 1 eV or more lies 2.41 eV higher.", "Direct absorption that is under 1 per μm, but can still matter in a thick piece, begins at the least direct gap of 2.03 eV.", "Some polarisation reaches 1 per μm at 2.56 eV, but from 3.70 to 3.88 eV none does, and only at 3.97 eV do they all. The first polarisation lies at 58° from c and the last at 37° from a, 85° apart. In between, the strongest absorption falls back to 0.74 per μm, at 3.76 eV.", "Up to 9 eV, the mean ε₂, smoothed, has peaks of 0.54 at 3.2 eV, 1.4 at 4.7 eV and 2.0 at 6.5 eV.", "Light of 589 nm lies above the direct gap, so the index there is the real part of a complex one, which we haven't tested and which can change fast with the wavelength. The mean index rises by 0.0441 from 656 to 486 nm, for an Abbe number of 22.1, which doesn't count, since the crystal absorbs at or near those wavelengths.", "Sunlight (AM1.5G) offers 14.1 mA/cm² above the band gap of 2.02 eV, of which a film 500 nm thick on a mirror, with no reflection at its front, absorbs 4.9. With only the radiative loss of a perfect absorber with that gap, a film's efficiency would be 7.6%.", "A weaker band lies below the main absorption, and the onset at 1 per μm may be either's."]}, "run_times": {"this_property": ["HSE06 single point (20 atoms, 32 k-points, spin-polarised): 88 s on 16 vCPUs (AMD EPYC).", "PBEsol+U single point, 2 runs (20 atoms, 12 k-points, spin-polarised): 11 to 17 s each on 4 vCPUs (AMD EPYC).", "PBEsol+U search for the lowest filling of the orbitals (20 atoms, 12 k-points, spin-polarised, light settings): 43 s on 4 vCPUs (AMD EPYC).", "HSE06 single point (20 atoms, 32 k-points, spin-polarised): 6.3 min on 16 vCPUs (AMD EPYC).", "r²SCAN+U single point with independent-particle optics, 2 runs (20 atoms, 196 k-points, spin-polarised): 1.9 min (1 k-point for the optics, 37 empty bands) and 28 min (62 empty bands) on 16 vCPUs (AMD EPYC).", "Together these used 10 vCPU-hours."]}}